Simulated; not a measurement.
{"formula": "K2SeCl4", "space_group": "I4/mmm", "property": "refractive index and optical absorption", "method": {"name": "r²SCAN+rVV10 by independent particles, moved to HSE06's gap, without excitons, local fields, phonons or spin–orbit coupling", "program": "dft", "known_error": "In our tests on 54 crystals with direct gaps over 1.2 eV, it missed the refractive index measured below the gap by 3% on average, while Abbe numbers were about a quarter too high, and absorption near the edge was often only half the measured."}, "notes": ["Local fields, which are strong in a molecule or a molecular ion, would lower the index most along its bonds, and can halve the birefringence.", "The onsets share the error of HSE06's gap. In our tests on 150 semiconductors to which it gave 1 to 4 eV, HSE06 missed the measured gap by 0.3 eV on average, and was up to about 1 eV too narrow in ionic ones.", "Coordinates of k are in the reciprocal axes of the conventional cell.", "The remaining notes are on the crystal's structure and ground state.", "The gap of a halide in r²SCAN+rVV10 is typically 25 to 35% too narrow, by our tests."], "structure": {"cell": {"a": 7.069, "c": 8.042}, "sites": [["K", "4d", 0, 0.5, 0.25], ["Se", "2a", 0, 0, 0], ["Cl", "8h", 0.2457, 0.2457, 0]], "relaxed_in": "r²SCAN+rVV10", "starting_structure": "a calculated one from the Alexandria database"}, "values": {"refractive_index_at_long_wavelengths": 1.87, "electronic_permittivity": 3.5, "refractive_index_at_589_nm": 1.94, "refractive_index_at_589_nm_by_polarisation": {"across c": 2.09, "along c": 1.6}, "birefringence_at_long_wavelengths": 0.42, "birefringence_at_589_nm": 0.489, "abbe_number": 18, "onset_of_direct_absorption_at_1_per_μm_eV": 3.7, "onset_above_band_gap_eV": 0.4, "onset_of_direct_absorption_at_10_per_μm_eV": 4.72, "direct_absorption_at_589_nm_per_μm": 0, "efficiency_of_an_ideal_solar_cell_0.5_μm_thick_by_direct_absorption_percent": 0.9}, "ground_state": {"method": "r²SCAN+rVV10", "program": "dft", "energy_above_hull_meV_per_atom": 35, "magnetic_order": "none"}, "notes_on_the_results": {"notes": ["Every transition is moved up by 0.91 eV, which makes the least direct gap 3.38 eV, as in HSE06. The band gap in HSE06 is 3.31 eV, and without phonons nothing is absorbed between the two.", "The transition across r²SCAN+rVV10's least direct gap, at a point near k = (0.57, 0, 0), is weak: its Kane energy 2|p|²/m is 0.04 eV, as a mean over polarisations (0.00 across c and 0.11 along c). The first transition at that point whose mean Kane energy is 1 eV or more lies 1.36 eV higher.", "Direct absorption that is under 1 per μm, but can still matter in a thick piece, begins at the least direct gap of 3.38 eV.", "Some polarisation reaches 1 per μm at 3.40 eV, and at 3.81 eV all of them do, a spread of 0.41 eV. By axis, it is first reached at 3.81 eV across c and 3.40 eV along c. In between, the strongest absorption falls back to 1.1 per μm, at 3.80 eV.", "Up to 10 eV, the mean ε₂, smoothed by 0.1 eV, has 5 peaks, of which the lowest in energy and the most prominent are 8.0 at 5.1 eV, 6.1 at 6.0 eV, 2.7 at 6.8 eV and 1.3 at 8.2 eV."]}, "run_times": {"this_property": ["HSE06 single point with band energies (7 atoms, 75 k-points, bands at 7 k-points): 16 s on 16 vCPUs (AMD EPYC).", "r²SCAN+rVV10 single point with independent-particle optics (7 atoms, 5×5×5 k-mesh, 68 bands, k·p interpolation between the k-points): 32 s on 4 vCPUs (Intel Xeon).", "r²SCAN+rVV10 single point with independent-particle optics (7 atoms, 5×5×5 k-mesh, 1 k-point for the optics, 14 empty bands): 19 s on 4 vCPUs (Intel Xeon).", "Together these used 7.7 vCPU-minutes."]}}